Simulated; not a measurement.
{"material": "amorphous Al₂O₃ on GaSb", "family": "amorphous insulators on silicon, germanium and other cubic channels", "design": {"channel": "GaSb", "host": "Al", "guest": "Al", "share": 0.2, "nitrogen": 0}, "what": "band alignment of amorphous Al₂O₃ and GaSb(001), as the mean of 10 stacks", "method": "A stack is periodic, with two abrupt interfaces on GaSb(001), and has no native oxide, interlayer or hydrogen. No fixed charge is added. Both of the channel's faces end in Ga. The insulator has just enough extra anions to take the electrons of the faces' cut bonds. The insulator was melted and quenched between the faces by the learned potential PET-MAD, with every mass set to 25 u, under restraints that keep the channel whole, its back bonds free of anions, the anions apart and the film unpolarised. Then r²SCAN relaxed it for up to about eight steps at one k-point, with the channel's inner planes held, and lined up the two sides by the potentials at their atoms. The insulator's edges are medians over 6 cells of the glass alone, which PET-MAD quenched and r²SCAN relaxed. They are from PBE0 with 1/ε∞ of exact exchange, in one snapshot of PET-MAD's zero-point and 300 K vibrations. The channel's edges are HSE06's at r²SCAN's lattice, with the valence edge raised as spin–orbit coupling raises r²SCAN's. The code is our DFT code, but for the channel's lattice and spin–orbit shift and the glass's ε∞, which are VASP's. VASP is version 6.6.1, in our patched build r9 for the channel, and our patched build r10 for the permittivity. Stacks and cells of the glass are tested by their structures, with limits of our own, and those that fail are left out of the means. A stack fails if no chain of bonds leads through its insulator, if it holds a molecule of N₂, or if it partly crystallised. A cell of the glass fails for either of the last two reasons, and also counts as partly crystallised if neighbouring cations' bond-order vectors q₆ overlap by over 0.5 on average. One with a bond between two anions is also run in r²SCAN on 2×2×2 k-points, and fails unless it has a gap of at least 0.5 eV there. Any that fail several tests are counted under only one. The method's own check against measurements was made without these tests. PET-MAD gives forces in two ways, as the gradient of its energy and by a quicker direct prediction, which needn't agree with it. The glass alone was quenched with the gradient. The stacks, and the glasses in the method's own check against measurements, were quenched with the direct forces. On average, the middles of the stacks' films are 92% as dense as the glass. The optical permittivity is from r²SCAN in VASP.", "check_against_measurements": {"summary": "This method failed its check, against internal photoemission from one group on 12 channels and photoemission from seven groups on silicon. Between channels, a change in the insulator's conduction edge over the channel's valence edge was 0.68 eV off (root mean square), where 0.5 was allowed and predicting no change gives 0.70. A change of insulator was 0.69 eV off for electrons, against 0.64, and 0.87 for holes, against 0.92. Without silica, both were about twice as far off as predicting no change. Against internal photoemission, the conduction edges of insulators other than silica lay 0.5 eV too low on silicon, on average, and 0.5 eV too high on germanium. Barriers for holes were 0.7 eV too high on average, and Al₂O₃'s and HfO₂'s on silicon 0.9 to 2.3 eV too high. Nine of the alloy channels weren't compared, SiGe among them. The channel's gap, which the barrier for electrons subtracts, is unchecked, as are the density, the permittivity and the bonds.", "properties": {}}, "caveats": ["The potential feels no long-range field, and it sets where the ions near the interface end up, and so the interface's dipole. Melting eight pairs again in r²SCAN moved their mean barriers by up to 0.7 eV, and the standard errors leave that out.", "A stack has a gap if r²SCAN gives it over 0.3 eV at its one k-point. The others are averaged in, and the mean is unsound if they are the majority.", "By our own rule, a cell is partly crystallised if its cations' strongest Bragg peak is over half a perfect crystal's. Glassy ones have 0.15 to 0.4 of it, and some lie between.", "The hybrid's gaps of these glasses can miss those of real films by about 2 eV either way. Silica's is 9.9 eV against a measured 8.9 (Afanas'ev and Stesmans, 2000)."], "against_photoemission": "In this design's mean, the insulator's conduction edge over the channel's valence edge is 0.26 eV below one group's measured value, and the barrier for holes is 1.22 eV above what follows from that group's gap of the insulator.", "percent_of_stacks_with_a_gap": 100.0, "channel_gap_ev": 0.516, "values": {"electron_barrier_ev": 2.276, "hole_barrier_ev": 4.225, "insulator_gap_ev": 7.017, "density_g_cm3": 3.015, "optical_permittivity": 2.713}, "standard_errors_of_sampling": {"electron_barrier_ev": 0.169, "hole_barrier_ev": 0.186, "insulator_gap_ev": 0.082, "density_g_cm3": 0.067, "optical_permittivity": 0.039}, "standard_deviation_between_stacks_ev": 0.533, "with_the_glass_edges_from": {"r2scan": {"electron_barrier_ev": 1.482, "hole_barrier_ev": 2.325}, "hse06": {"electron_barrier_ev": 1.693, "hole_barrier_ev": 3.181}, "dielectric_dependent_pbe0_at_rest": {"electron_barrier_ev": 2.424, "hole_barrier_ev": 4.415}}, "tests_of_the_structures": {"stacks": {"calculated": 10, "passed": 10}, "cells_of_the_glass": {"calculated": 6, "passed": 6}}, "definitions": "The barrier for holes is the channel's valence edge less the insulator's, and that for electrons is the insulator's conduction edge less the channel's. By our own rule, the glass's valence edge passes over one filled level for every 20 anions, which in oxides usually puts it 0.2 to 0.7 eV under the highest, and with nitrogen can put it further. Its conduction edge passes over up to as many empty levels that are spread over fewer than ten atoms.", "run_times": ["r²SCAN and HSE06 on the channel's crystal in our DFT code (8 atoms): 64 s on 16 vCPUs (AMD EPYC).", "melt and quench of the insulator on the channel with PET-MAD, 10 runs (285 atoms): 723 to 1,754 s each on 16 vCPUs (AMD EPYC, Intel Xeon).", "r²SCAN relaxation of the stack in our DFT code, 10 runs (285 atoms): 217 to 1,145 s each on 16 vCPUs (AMD EPYC, Intel Xeon).", "melt, quench and vibrations of the glass with PET-MAD, on its energy's gradient, 6 runs (125 atoms): 4,815 to 4,886 s each on 4 vCPUs (AMD EPYC).", "r²SCAN relaxation of the glass in our DFT code, 6 runs (125 atoms): 53 to 286 s each on 16 vCPUs (AMD EPYC).", "levels of the glass in our DFT code, once with HSE06 and twice with dielectric-dependent PBE0, 6 runs (125 atoms): 140 to 307 s each on 16 vCPUs (AMD EPYC, Intel Xeon)."]}